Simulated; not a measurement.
{"subject": "A step of wet etching: the Si–Sn bond of SiH₂(OH)–SnH₃, attacked in water by HF₂⁻, with 3 further water molecules", "context": "The cluster is a free molecule that stands for one site of SiGeSn, with no lattice to hold it. The etchant is met in buffered and dilute HF. Clusters and etchants are crossed systematically, so this needn't be a workable etch, and one step's rate isn't a film's etch rate.", "cluster_smiles": "O[SiH2:1][SnH3:2]", "etchant_smiles": "[F-:3].F", "numbered_atoms": "1 is the centre, 2 leaves it, and 3 or an atom like it attacks. Protons on N, O, S and halogens are free to move, so the names are of the starting forms.", "total_charge": -1, "method": {"search": "A learned potential (OrbMol-v2), with a correction for the solvent that we fitted to DFT, searched at random for the complexes, intermediates and saddles, with protons passing directly or by way of the other molecules. It kept only paths on which the named etchant breaks the named bond, though a water may bind the centre too, and which leave the cluster's other bonds whole. So an attack by another of the molecules, on another bond or on a capping group may be faster. Most of that search ran on a quicker network that we taught to copy the potential, which then refined the lowest. All structures are closed shells, so no path by way of radicals, or of the solid's own electrons and holes, was searched.", "structures_and_vibrations": "B3LYP-D4 in PySCF, in a C-PCM continuum of water with SMD's radii (but at least 2 Å for metals), then converged the lowest candidates, followed each saddle downhill to both its ends by relaxations in short steps, and gave the vibrations, by differences of its forces. Its basis is def2-SVP on H to F, and def2-TZVP on heavier atoms without the main groups' f functions, with diffuse functions on N, chalcogens and halogens. Every structure, vibration and energy here is from DFT or beyond. ", "energies": "Final energies are single points by PySCF, in the def2-TZVPD basis with density fitting, in SMD's continuum of water at 25 °C, with SMD18's radii for Br and I and at least 2 Å for each metal. Elements past Kr have def2's scalar-relativistic core potentials, and there is no other relativity, no spin–orbit coupling and no counterpoise correction. The second continuum is C-PCM, with 1.2 times the van der Waals radii (1.32 Å for H, and at least 2.4 Å for metals) and no surface tensions. The values in a vacuum are on the same structures. There most ions with two or more negative charges don't bind their last electrons, which only the basis holds in. CCSD(T) is a composite estimate of its basis limit in a vacuum, with ωB97M-V's solvation energy added: Hartree–Fock in quadruple zeta, MP2's correlation extrapolated from triple and quadruple zeta (both by PySCF), and Psi4's DLPNO-CCSD(T) less its local MP2 in triple zeta, with its normal cut-offs, but for a tight one on pairs and looser ones on triples. The bases are jun-cc-pV(n+d)Z for H, B to F and Al to Cl, cc-pwCVnZ for the d block, and aug-cc-pwCVnZ less its highest diffuse shell for the heavier p block, with core potentials from Cu on. The d block's outer cores and the heavier p block's d shells are correlated, and other cores are frozen. On 14 small reactions of ours, the local approximation was 0.014 eV (0.6% of their mean size) from canonical CCSD(T) on average, and at most 0.04 eV (3%), and bound every complex a little too weakly.", "charges_and_bond_orders": "Charges, Wiberg's bond orders (both in intrinsic atomic orbitals) and frontier levels are ωB97M-V's in SMD. Atoms are numbered by their lines in that point's own structure, and angles are in degrees.", "free_energies": "A free energy adds to each method's energy the zero-point and thermal terms of a rigid rotor and harmonic oscillator, with Grimme's free-rotor entropy for soft modes, at 1 mol/L. Each state is the lowest arrangement that was found for it, with no symmetry number or entropy of conformers, so values are for one bond. Changes of conformer and of hydrogen bonds, the moves of protons away from an intermediate's centre or within the reactants' and products' complexes, and a metal's uptake of water are all taken to be fast.", "barriers_and_rates": "The barrier is the largest rise in free energy along the path, from the separate reactants, their complex, or any intermediate that is reached before that rise's top. B3LYP-D4, with estimated thermal terms, judges which minima off the path are so reached. But where such a minimum seemed deep enough to raise the barrier, and its way in lay within about 30 kJ/mol of that top, ωB97M-V at 25 °C settles it for all methods. Every method's barrier is along the path that is lowest by ωB97M-V, which needn't be its own lowest. Rates are Eyring's, with no tunnelling or recrossing. The continuum is that of pure water at 25 °C at every temperature, which is a rough stand-in for a hot or concentrated bath, and its own entropy is counted in the energy. Bringing molecules together costs a gas's entropy here, so a barrier from the separate reactants probably grows too fast with temperature, by roughly 15 kJ/mol in 100 K, and these rates give no reliable activation energy."}, "known_errors": "These calculations missed their check against measurements, in every method. On 31 measured rates of molecules in water, ωB97M-V's barriers are 13 kJ/mol (17%) off on average, which is over a hundredfold in rate. It orders 49 of 53 clearly different pairs of molecules' rates rightly, but its differences are about as far off as the measured ones are large. Against 19 etch rates of Si, Ge and their compounds, each taken as one site's barrier, it's 27 kJ/mol (30%) off, and orders only 16 of 21 clear pairs rightly, so it doesn't predict selectivities. Its 22 activation energies are 30 kJ/mol (51%) too low on average. No molecule tested an oxidation, fluoride's attack on Si, or any bond of Si or Ge but Si–O, and nothing tested HfO₂, ZrO₂, a low-k film or any III–V compound but AlN. In our own tests, three new searches in place of the one, with an earlier and less thorough way of following them up, moved 102 barriers by 4 kJ/mol (6%) on average, 13 of them by over 10, and by at most 26. Converging and vibrating the structures again in a triple-zeta basis on every atom moved 21 smaller cases' barriers by 1.2 kJ/mol (1.4%) on average, and by at most 4. The forces leave out the grid's response. Adding it, on a finer grid, moved 34 structures' free energies by 0.3 kJ/mol on average (0.4% of a typical barrier), and by at most 3.", "separate_reactants": {"about": "The zero of every level is the cluster alone at 1 mol/L, and the etchant together with its waters at 1 mol/L, each in the continuum. The etchant's waters are arranged as in a further search, for forms with fewer hydrogen bonds, whose softer vibrations lower the free energy. ", "cluster": {"centre": "Si2", "centre's_charge": 0.81, "centre's_neighbours": [{"atoms": "Si2–Sn3", "group": "SnH₃, which leaves", "length_ang": 2.585, "bond_order": 0.94, "charge": 0.49}, {"atoms": "Si2–O1", "group": "OH", "length_ang": 1.669, "bond_order": 0.74, "charge": -0.91, "hydrogen_bonds_accepted": 0, "angle_from_the_leaving_atom": 112}, {"atoms": "Si2–H5", "group": "H", "length_ang": 1.483, "bond_order": 0.93, "charge": -0.15, "angle_from_the_leaving_atom": 111}, {"atoms": "Si2–H6", "group": "H", "length_ang": 1.489, "bond_order": 0.9, "charge": -0.18, "angle_from_the_leaving_atom": 110}], "highest_filled_eV": -9.332, "lowest_empty_eV": 0.867}, "etchant_with_its_waters": {"molecules": "HF₂⁻ + 3 H₂O", "highest_filled_eV": -11.33, "imaginary_modes_counted_as_real_per_cm": ["52i"]}}, "mechanism": "associative: the centre takes a new group, and the bond breaks afterwards", "lowest_path_found": [{"point": "the reactants' complex", "molecules": "SiSnH₆O + HF₂⁻ + 3 H₂O", "free_energy_at_25_C_kJ_per_mol": {"ωB97M-V": 30.6, "PBE0-D3(BJ)": 22.7, "r²SCAN-D4": 21.1, "LC-ωPBE-D3(BJ)": 31.0, "CCSD(T)": 36.6, "ωB97M-V in C-PCM": 25.7}, "energy_without_thermal_terms_by_ωB97M-V_kJ_per_mol": -37.5, "centre": "Si2", "centre's_charge": 0.81, "centre's_neighbours": [{"atoms": "Si2–Sn3", "group": "SnH₃, which leaves", "length_ang": 2.592, "bond_order": 0.94, "charge": 0.46}, {"atoms": "Si2–O1", "group": "OH", "length_ang": 1.653, "bond_order": 0.78, "charge": -0.94, "hydrogen_bonds_accepted": 0, "angle_from_the_leaving_atom": 112}, {"atoms": "Si2–H10", "group": "H", "length_ang": 1.484, "bond_order": 0.93, "charge": -0.15, "angle_from_the_leaving_atom": 110}, {"atoms": "Si2–H11", "group": "H", "length_ang": 1.491, "bond_order": 0.9, "charge": -0.18, "angle_from_the_leaving_atom": 109}]}, {"point": "held point 1", "what": "No clearly lower saddle was found for this part, in which Si2–F4 forms. So B3LYP-D4 held that bond at a series of lengths, and relaxed each structure from its neighbour, starting from an arrangement that the learned potential had searched for. This is that scan's highest point.", "scan's_lengths_ang": [1.86, 1.97, 2.12, 2.28, 2.44], "scan's_B3LYP-D4_energies_above_a_minimum_with_the_bond_whole_kJ_per_mol": [21.7, 15.1, 9.4, 4.9, 1.4], "free_energy_at_25_C_kJ_per_mol": {"ωB97M-V": 51.4, "PBE0-D3(BJ)": 57.5, "r²SCAN-D4": 53.1, "LC-ωPBE-D3(BJ)": 60.6, "CCSD(T)": 59.1, "ωB97M-V in C-PCM": 45.9}, "energy_without_thermal_terms_by_ωB97M-V_kJ_per_mol": -19.7, "centre": "Si2", "centre's_charge": 0.9, "centre's_neighbours": [{"atoms": "Si2–Sn3", "group": "SnH₃, which leaves", "length_ang": 2.61, "bond_order": 0.9, "charge": 0.36}, {"atoms": "Si2–O1", "group": "OH", "length_ang": 1.755, "bond_order": 0.58, "charge": -0.98, "hydrogen_bonds_accepted": 0, "angle_from_the_leaving_atom": 96}, {"atoms": "Si2–F4", "group": "F", "length_ang": 1.858, "bond_order": 0.32, "charge": -0.59, "hydrogen_bonds_accepted": 2, "angle_from_the_leaving_atom": 86}, {"atoms": "Si2–H10", "group": "H", "length_ang": 1.49, "bond_order": 0.89, "charge": -0.21, "angle_from_the_leaving_atom": 119}, {"atoms": "Si2–H11", "group": "H", "length_ang": 1.486, "bond_order": 0.9, "charge": -0.19, "angle_from_the_leaving_atom": 118}]}, {"point": "intermediate 1", "what": "an adduct", "molecules": "SiSnH₆OF⁻ + HF + 3 H₂O", "free_energy_at_25_C_kJ_per_mol": {"ωB97M-V": 37.0, "PBE0-D3(BJ)": 40.0, "r²SCAN-D4": 33.7, "LC-ωPBE-D3(BJ)": 41.8, "CCSD(T)": 47.3, "ωB97M-V in C-PCM": 24.2}, "energy_without_thermal_terms_by_ωB97M-V_kJ_per_mol": -33.1, "centre": "Si2", "centre's_charge": 0.87, "centre's_neighbours": [{"atoms": "Si2–Sn3", "group": "SnH₃, which leaves", "length_ang": 2.599, "bond_order": 0.92, "charge": 0.38}, {"atoms": "Si2–O1", "group": "OH", "length_ang": 1.834, "bond_order": 0.48, "charge": -0.85, "hydrogen_bonds_accepted": 1, "angle_from_the_leaving_atom": 93}, {"atoms": "Si2–F4", "group": "F", "length_ang": 1.83, "bond_order": 0.38, "charge": -0.66, "hydrogen_bonds_accepted": 1, "angle_from_the_leaving_atom": 88}, {"atoms": "Si2–H10", "group": "H", "length_ang": 1.484, "bond_order": 0.91, "charge": -0.18, "angle_from_the_leaving_atom": 118}, {"atoms": "Si2–H11", "group": "H", "length_ang": 1.485, "bond_order": 0.9, "charge": -0.19, "angle_from_the_leaving_atom": 122}]}, {"point": "saddle 1", "what": "Between the two ends of its descents, Si2–Sn3 breaks.", "unstable_mode_per_cm": "51i", "that_mode_mostly_changes": ["Si2–Sn3"], "free_energy_at_25_C_kJ_per_mol": {"ωB97M-V": 34.1, "PBE0-D3(BJ)": 34.1, "r²SCAN-D4": 27.3, "LC-ωPBE-D3(BJ)": 54.0, "CCSD(T)": 39.1, "ωB97M-V in C-PCM": 20.6}, "energy_without_thermal_terms_by_ωB97M-V_kJ_per_mol": -36.2, "note": "By ωB97M-V, with the thermal terms, it lies under a neighbouring minimum, and so is no barrier from that side.", "centre": "Si2", "centre's_charge": 1.22, "centre's_neighbours": [{"atoms": "Si2–Sn3", "group": "SnH₃, which leaves", "length_ang": 3.019, "bond_order": 0.51, "charge": 0.04}, {"atoms": "Si2–O1", "group": "OH", "length_ang": 1.678, "bond_order": 0.7, "charge": -0.88, "hydrogen_bonds_accepted": 1, "angle_from_the_leaving_atom": 84}, {"atoms": "Si2–F4", "group": "F", "length_ang": 1.71, "bond_order": 0.47, "charge": -0.62, "hydrogen_bonds_accepted": 1, "angle_from_the_leaving_atom": 177}, {"atoms": "Si2–H10", "group": "H", "length_ang": 1.473, "bond_order": 0.86, "charge": -0.2, "angle_from_the_leaving_atom": 82}, {"atoms": "Si2–H11", "group": "H", "length_ang": 1.472, "bond_order": 0.87, "charge": -0.19, "angle_from_the_leaving_atom": 86}]}, {"point": "intermediate 2", "what": "an intermediate with the bond broken and a new group on the centre", "molecules": "SiH₃OF + SnH₃⁻ + HF + 3 H₂O", "free_energy_at_25_C_kJ_per_mol": {"ωB97M-V": 0.9, "PBE0-D3(BJ)": -0.7, "r²SCAN-D4": -13.9, "LC-ωPBE-D3(BJ)": 29.3, "CCSD(T)": 6.0, "ωB97M-V in C-PCM": -9.7}, "energy_without_thermal_terms_by_ωB97M-V_kJ_per_mol": -69.8, "centre": "Si2", "centre's_charge": 1.43, "centre's_neighbours": [{"atoms": "Si2–Sn3", "group": "SnH₃, which leaves", "length_ang": 4.472, "bond_order": 0, "charge": -0.13}, {"atoms": "Si2–O1", "group": "OH", "length_ang": 1.633, "bond_order": 0.79, "charge": -0.91, "hydrogen_bonds_accepted": 1, "angle_from_the_leaving_atom": 81}, {"atoms": "Si2–F5", "group": "F", "length_ang": 1.635, "bond_order": 0.59, "charge": -0.6, "hydrogen_bonds_accepted": 0, "angle_from_the_leaving_atom": 169}, {"atoms": "Si2–H10", "group": "H", "length_ang": 1.471, "bond_order": 0.89, "charge": -0.19, "angle_from_the_leaving_atom": 65}, {"atoms": "Si2–H11", "group": "H", "length_ang": 1.473, "bond_order": 0.88, "charge": -0.2, "angle_from_the_leaving_atom": 78}]}, {"point": "saddle 2", "what": "Between the two ends of its descents, Si2–F4 forms and H16 moves from F4 to O7.", "unstable_mode_per_cm": "197i", "that_mode_mostly_changes": ["F4–H16", "Si2–F4", "O7–H16"], "free_energy_at_25_C_kJ_per_mol": {"ωB97M-V": 19.9, "PBE0-D3(BJ)": 19.1, "r²SCAN-D4": 1.9, "LC-ωPBE-D3(BJ)": 49.4, "CCSD(T)": 31.4, "ωB97M-V in C-PCM": 13.1}, "energy_without_thermal_terms_by_ωB97M-V_kJ_per_mol": -54.7, "centre": "Si2", "centre's_charge": 1.42, "centre's_neighbours": [{"atoms": "Si2–Sn3", "group": "SnH₃, which leaves", "length_ang": 4.945, "bond_order": 0, "charge": -0.08}, {"atoms": "Si2–O1", "group": "OH", "length_ang": 1.655, "bond_order": 0.74, "charge": -0.89, "hydrogen_bonds_accepted": 1, "angle_from_the_leaving_atom": 49}, {"atoms": "Si2–F4", "group": "F", "length_ang": 2.222, "bond_order": 0.2, "charge": -0.62, "hydrogen_bonds_accepted": 1, "angle_from_the_leaving_atom": 85}, {"atoms": "Si2–F5", "group": "F", "length_ang": 1.673, "bond_order": 0.53, "charge": -0.64, "hydrogen_bonds_accepted": 0, "angle_from_the_leaving_atom": 100}, {"atoms": "Si2–H10", "group": "H", "length_ang": 1.47, "bond_order": 0.87, "charge": -0.21, "angle_from_the_leaving_atom": 68}, {"atoms": "Si2–H11", "group": "H", "length_ang": 1.467, "bond_order": 0.89, "charge": -0.2, "angle_from_the_leaving_atom": 156}], "other_changing_bonds": [{"atoms": "F4–H16", "length_ang": 1.206, "bond_order": 0.35}, {"atoms": "O7–H16", "length_ang": 1.148, "bond_order": 0.48}]}, {"point": "intermediate 3", "what": "an intermediate with the bond broken and a new group on the centre", "molecules": "SiH₃OF₂⁻ + SnH₃⁻ + H₃O⁺ + 2 H₂O", "free_energy_at_25_C_kJ_per_mol": {"ωB97M-V": 1.8, "PBE0-D3(BJ)": 4.9, "r²SCAN-D4": -10.3, "LC-ωPBE-D3(BJ)": 28.6, "CCSD(T)": 11.7, "ωB97M-V in C-PCM": -3.8}, "energy_without_thermal_terms_by_ωB97M-V_kJ_per_mol": -79.0, "centre": "Si2", "centre's_charge": 1.45, "centre's_neighbours": [{"atoms": "Si2–Sn3", "group": "SnH₃, which leaves", "length_ang": 4.909, "bond_order": 0, "charge": -0.19}, {"atoms": "Si2–O1", "group": "OH", "length_ang": 1.71, "bond_order": 0.64, "charge": -0.86, "hydrogen_bonds_accepted": 1, "angle_from_the_leaving_atom": 90}, {"atoms": "Si2–F4", "group": "F", "length_ang": 1.741, "bond_order": 0.46, "charge": -0.68, "hydrogen_bonds_accepted": 0, "angle_from_the_leaving_atom": 104}, {"atoms": "Si2–F5", "group": "F", "length_ang": 1.768, "bond_order": 0.43, "charge": -0.65, "hydrogen_bonds_accepted": 1, "angle_from_the_leaving_atom": 76}, {"atoms": "Si2–H10", "group": "H", "length_ang": 1.483, "bond_order": 0.85, "charge": -0.24, "angle_from_the_leaving_atom": 148}, {"atoms": "Si2–H11", "group": "H", "length_ang": 1.482, "bond_order": 0.84, "charge": -0.25, "angle_from_the_leaving_atom": 31}]}, {"point": "saddle 3", "what": "Between the two ends of its descents, H9 moves from O8 to O1.", "unstable_mode_per_cm": "565i", "that_mode_mostly_changes": ["O8–H9", "O1–H9"], "free_energy_at_25_C_kJ_per_mol": {"ωB97M-V": -2.4, "PBE0-D3(BJ)": 0.8, "r²SCAN-D4": -16.9, "LC-ωPBE-D3(BJ)": 23.6, "CCSD(T)": 6.3, "ωB97M-V in C-PCM": -10.7}, "energy_without_thermal_terms_by_ωB97M-V_kJ_per_mol": -71.0, "note": "By ωB97M-V, with the thermal terms, it lies under a neighbouring minimum, and so is no barrier from that side.", "centre": "Si2", "centre's_charge": 1.46, "centre's_neighbours": [{"atoms": "Si2–Sn3", "group": "SnH₃, which leaves", "length_ang": 5.341, "bond_order": 0, "charge": -0.18}, {"atoms": "Si2–O1", "group": "OH", "length_ang": 1.719, "bond_order": 0.61, "charge": -0.79, "hydrogen_bonds_accepted": 1, "angle_from_the_leaving_atom": 42}, {"atoms": "Si2–F4", "group": "F", "length_ang": 1.728, "bond_order": 0.47, "charge": -0.68, "hydrogen_bonds_accepted": 0, "angle_from_the_leaving_atom": 87}, {"atoms": "Si2–F5", "group": "F", "length_ang": 1.763, "bond_order": 0.43, "charge": -0.65, "hydrogen_bonds_accepted": 1, "angle_from_the_leaving_atom": 92}, {"atoms": "Si2–H10", "group": "H", "length_ang": 1.482, "bond_order": 0.86, "charge": -0.24, "angle_from_the_leaving_atom": 160}, {"atoms": "Si2–H11", "group": "H", "length_ang": 1.482, "bond_order": 0.85, "charge": -0.25, "angle_from_the_leaving_atom": 76}], "other_changing_bonds": [{"atoms": "O1–H9", "length_ang": 1.212, "bond_order": 0.41}, {"atoms": "O8–H9", "length_ang": 1.205, "bond_order": 0.42}], "other_imaginary_modes_counted_as_real_per_cm": ["10i"]}, {"point": "intermediate 4", "what": "an intermediate with the bond broken and a new group on the centre", "molecules": "SiH₄OF₂ + SnH₃⁻ + 3 H₂O", "free_energy_at_25_C_kJ_per_mol": {"ωB97M-V": -11.7, "PBE0-D3(BJ)": -3.8, "r²SCAN-D4": -17.4, "LC-ωPBE-D3(BJ)": 18.5, "CCSD(T)": -6.3, "ωB97M-V in C-PCM": -23.3}, "energy_without_thermal_terms_by_ωB97M-V_kJ_per_mol": -86.5, "centre": "Si2", "centre's_charge": 1.46, "centre's_neighbours": [{"atoms": "Si2–Sn3", "group": "SnH₃, which leaves", "length_ang": 5.427, "bond_order": 0, "charge": -0.19}, {"atoms": "Si2–O1", "group": "OH₂", "length_ang": 1.936, "bond_order": 0.4, "charge": -0.73, "hydrogen_bonds_accepted": 0, "angle_from_the_leaving_atom": 62}, {"atoms": "Si2–F4", "group": "F", "length_ang": 1.694, "bond_order": 0.51, "charge": -0.66, "hydrogen_bonds_accepted": 0, "angle_from_the_leaving_atom": 119}, {"atoms": "Si2–F5", "group": "F", "length_ang": 1.654, "bond_order": 0.57, "charge": -0.59, "hydrogen_bonds_accepted": 1, "angle_from_the_leaving_atom": 32}, {"atoms": "Si2–H10", "group": "H", "length_ang": 1.473, "bond_order": 0.87, "charge": -0.22, "angle_from_the_leaving_atom": 95}, {"atoms": "Si2–H11", "group": "H", "length_ang": 1.473, "bond_order": 0.86, "charge": -0.22, "angle_from_the_leaving_atom": 125}]}, {"point": "saddle 4", "what": "Between the two ends of its descents, H18 moves from O1 to O7 and H19 moves from O7 to Sn3.", "unstable_mode_per_cm": "1301i", "that_mode_mostly_changes": ["O7–H19", "Sn3–H19"], "free_energy_at_25_C_kJ_per_mol": {"ωB97M-V": 16.1, "PBE0-D3(BJ)": 21.1, "r²SCAN-D4": 0.2, "LC-ωPBE-D3(BJ)": 37.1, "CCSD(T)": 26.6, "ωB97M-V in C-PCM": 6.9}, "energy_without_thermal_terms_by_ωB97M-V_kJ_per_mol": -48.6, "centre": "Si2", "centre's_charge": 1.46, "centre's_neighbours": [{"atoms": "Si2–Sn3", "group": "SnH₃, which leaves", "length_ang": 5.852, "bond_order": 0, "charge": 0.13}, {"atoms": "Si2–O1", "group": "OH", "length_ang": 1.688, "bond_order": 0.67, "charge": -0.87, "hydrogen_bonds_accepted": 1, "angle_from_the_leaving_atom": 27}, {"atoms": "Si2–F4", "group": "F", "length_ang": 1.788, "bond_order": 0.42, "charge": -0.65, "hydrogen_bonds_accepted": 1, "angle_from_the_leaving_atom": 94}, {"atoms": "Si2–F5", "group": "F", "length_ang": 1.734, "bond_order": 0.46, "charge": -0.68, "hydrogen_bonds_accepted": 0, "angle_from_the_leaving_atom": 87}, {"atoms": "Si2–H10", "group": "H", "length_ang": 1.486, "bond_order": 0.84, "charge": -0.26, "angle_from_the_leaving_atom": 92}, {"atoms": "Si2–H11", "group": "H", "length_ang": 1.485, "bond_order": 0.85, "charge": -0.25, "angle_from_the_leaving_atom": 145}], "other_changing_bonds": [{"atoms": "O1–H18", "length_ang": 1.531, "bond_order": 0.18}, {"atoms": "Sn3–H19", "length_ang": 1.993, "bond_order": 0.57}, {"atoms": "O7–H18", "length_ang": 1.03, "bond_order": 0.65}, {"atoms": "O7–H19", "length_ang": 1.256, "bond_order": 0.36}]}, {"point": "the products' complex", "molecules": "SiH₃OF₂⁻ + SnH₄ + 3 H₂O", "free_energy_at_25_C_kJ_per_mol": {"ωB97M-V": -83.1, "PBE0-D3(BJ)": -59.5, "r²SCAN-D4": -75.7, "LC-ωPBE-D3(BJ)": -68.7, "CCSD(T)": -75.6, "ωB97M-V in C-PCM": -83.0}, "energy_without_thermal_terms_by_ωB97M-V_kJ_per_mol": -152.0, "centre": "Si2", "centre's_charge": 1.44, "centre's_neighbours": [{"atoms": "Si2–Sn3", "group": "SnH₄, which leaves", "length_ang": 4.388, "bond_order": 0, "charge": 0.64}, {"atoms": "Si2–O1", "group": "OH", "length_ang": 1.692, "bond_order": 0.67, "charge": -0.88, "hydrogen_bonds_accepted": 1}, {"atoms": "Si2–F4", "group": "F", "length_ang": 1.746, "bond_order": 0.46, "charge": -0.68, "hydrogen_bonds_accepted": 0}, {"atoms": "Si2–F5", "group": "F", "length_ang": 1.774, "bond_order": 0.42, "charge": -0.65, "hydrogen_bonds_accepted": 1}, {"atoms": "Si2–H10", "group": "H", "length_ang": 1.484, "bond_order": 0.84, "charge": -0.25}, {"atoms": "Si2–H11", "group": "H", "length_ang": 1.485, "bond_order": 0.85, "charge": -0.24}]}], "barrier": {"at_25_C_kJ_per_mol": {"ωB97M-V": 51.4, "PBE0-D3(BJ)": 57.5, "r²SCAN-D4": 53.1, "LC-ωPBE-D3(BJ)": 60.6, "CCSD(T)": 59.1, "ωB97M-V in C-PCM": 45.9}, "range_over_the_methods_kJ_per_mol": 14.7, "that_range_as_percent_of_ωB97M-V's_barrier": 29, "by_ωB97M-V_it_runs": "from the separate reactants to held point 1", "its_parts_by_ωB97M-V_kJ_per_mol": {"energy_in_a_vacuum": -69.5, "the_continuum": 49.8, "zero_point_energy": 12.6, "thermal_enthalpy": -2.9, "minus_T_times_entropy": 61.4}, "the_same_rise_by_the_structures'_B3LYP-D4_kJ_per_mol": 68.9}, "rates": [{"celsius": 25, "barrier_by_ωB97M-V_kJ_per_mol": 51.4, "log10_of_the_rate_per_second_with_1_mol_per_L_of_etchant": {"ωB97M-V": 3.8, "PBE0-D3(BJ)": 2.7, "r²SCAN-D4": 3.5, "LC-ωPBE-D3(BJ)": 2.2, "CCSD(T)": 2.4, "ωB97M-V in C-PCM": 4.8}, "log10_of_the_dilute_rate_constant_from_the_separate_reactants_by_ωB97M-V_L_per_mol_s": 3.8}, {"celsius": 80, "barrier_by_ωB97M-V_kJ_per_mol": 62.4, "log10_of_the_rate_per_second_with_1_mol_per_L_of_etchant": {"ωB97M-V": 3.6, "PBE0-D3(BJ)": 2.7, "r²SCAN-D4": 3.4, "LC-ωPBE-D3(BJ)": 2.3, "CCSD(T)": 2.5, "ωB97M-V in C-PCM": 4.5}}], "another_path": {"mechanism": "direct: no adduct of the new group was found to lie on the path", "points": ["the reactants' complex", {"point": "saddle 5", "what": "Between the two ends of its descents, Si2–F5 forms, Si2–Sn3 breaks, H18 moves from O7 to F4 and H21 moves from F5 to O7.", "unstable_mode_per_cm": "255i", "that_mode_mostly_changes": ["F4–H18", "O7–H18", "F5–H21", "Si2–F5"], "free_energy_at_25_C_kJ_per_mol": {"ωB97M-V": 67.3, "PBE0-D3(BJ)": 63.2, "r²SCAN-D4": 53.0, "LC-ωPBE-D3(BJ)": 71.1, "CCSD(T)": 81.3, "ωB97M-V in C-PCM": 64.1}, "energy_without_thermal_terms_by_ωB97M-V_kJ_per_mol": 1.8, "centre": "Si2", "centre's_charge": 0.9, "centre's_neighbours": [{"atoms": "Si2–Sn3", "group": "SnH₃, which leaves", "length_ang": 2.634, "bond_order": 0.88, "charge": 0.34}, {"atoms": "Si2–O1", "group": "OH", "length_ang": 1.658, "bond_order": 0.77, "charge": -0.93, "hydrogen_bonds_accepted": 0, "angle_from_the_leaving_atom": 103}, {"atoms": "Si2–F5", "group": "F", "length_ang": 2.34, "bond_order": 0.14, "charge": -0.69, "hydrogen_bonds_accepted": 1, "angle_from_the_leaving_atom": 175}, {"atoms": "Si2–H10", "group": "H", "length_ang": 1.479, "bond_order": 0.88, "charge": -0.19, "angle_from_the_leaving_atom": 100}, {"atoms": "Si2–H11", "group": "H", "length_ang": 1.477, "bond_order": 0.9, "charge": -0.17, "angle_from_the_leaving_atom": 102}], "other_changing_bonds": [{"atoms": "F4–H18", "length_ang": 1.162, "bond_order": 0.39}, {"atoms": "F5–H21", "length_ang": 1.303, "bond_order": 0.28}, {"atoms": "O7–H18", "length_ang": 1.187, "bond_order": 0.45}, {"atoms": "O7–H21", "length_ang": 1.086, "bond_order": 0.56}]}, "intermediate 2", "saddle 2", "intermediate 3", "saddle 3", "intermediate 4", "saddle 4", "the products' complex"], "barrier_at_25_C_kJ_per_mol": {"ωB97M-V": 67.3, "PBE0-D3(BJ)": 63.2, "r²SCAN-D4": 53.0, "LC-ωPBE-D3(BJ)": 71.1, "CCSD(T)": 81.3, "ωB97M-V in C-PCM": 64.1}}, "net_reaction": {"about": "That bond's reaction with the neutral reagent, between separate molecules in the continuum with no explicit water, each at 1 mol/L but for water, which is pure. Against eight measured equilibria, ωB97M-V's net reactions are 28 kJ/mol (109%) too favourable for the four in which HF replaces a borate's OH, and 6 (47%) off on average for the rest. Against the NBS tables (Wagman et al., J. Phys. Chem. Ref. Data 11, Suppl. 2, 1982), ωB97M-V in SMD hydrates a lone HF 14 kJ/mol (43%) too weakly, and a water 4 kJ/mol (16%) too strongly, which by itself makes the side with HF too high.", "smiles": "F + O[SiH2][SnH3] >> O[SiH2]F + [SnH4]", "free_energy_at_25_C_kJ_per_mol": {"ωB97M-V": -130.9, "PBE0-D3(BJ)": -111.8, "r²SCAN-D4": -127.7, "LC-ωPBE-D3(BJ)": -121.6, "CCSD(T)": -126.3, "ωB97M-V in C-PCM": -132.2}, "energy_without_thermal_terms_by_ωB97M-V_kJ_per_mol": -123.3}, "other_saddles_or_held_points": {"about": "These are the structures' own B3LYP-D4 energies, with no thermal terms, above the reactants' complex. None is on the paths above.", "list": [{"between": ["the products' complex", "intermediate 3"], "is_a_saddle": true, "energy_kJ_per_mol": 2.3, "changing_bonds_ang": ["Sn–H 1.97", "O–H 1.28"]}, {"between": ["the products' complex", "intermediate 2"], "is_a_saddle": true, "energy_kJ_per_mol": 17.1, "changing_bonds_ang": ["Sn–H 1.95", "F–H 1.22"]}]}, "starts_in_the_search": 8397, "doubts": ["Some of these results are doubtful; see the notes after them."], "series": ["MH₂(OH)–M′H₃, in which what changes is the elements M and M′", "SiH₂(OH)–SnH₃ with each etchant"], "structures_ang": {"the separate cluster": ["O 0.509 0.593 -2.043", "Si 0.985 0.416 -0.453", "Sn -0.856 -0.653 1.013", "H -0.307 1.084 -2.225", "H 2.187 -0.449 -0.518", "H 1.383 1.733 0.118", "H -0.373 -0.714 2.661", "H -2.317 0.249 0.933", "H -1.211 -2.258 0.513"], "the reactants' complex": ["O -1.827 1.897 -1.189", "Si -1.385 2.385 0.327", "Sn 1.091 1.822 0.849", "F 2.292 -2.217 -1.153", "F 0.941 -1.203 -2.689", "O -1.477 -0.685 -1.654", "O 1.292 -2.122 1.297", "O -1.379 -1.648 0.927", "H -1.691 0.926 -1.409", "H -1.592 3.854 0.370", "H -2.252 1.765 1.369", "H 1.852 1.025 -0.468", "H 1.262 0.802 2.226", "H 2.015 3.237 1.179", "H 1.691 -2.141 0.391", "H -1.448 -1.064 -0.741", "H -0.589 -0.872 -2.039", "H 1.616 -1.706 -1.930", "H 1.626 -1.304 1.698", "H -0.416 -1.813 1.099", "H -1.624 -0.938 1.540"], "held point 1": ["O -0.508 2.335 1.285", "Si -0.362 1.591 -0.298", "Sn -1.693 -0.568 0.315", "F -0.205 0.854 -1.997", "F -2.002 0.446 -3.591", "O 0.928 0.409 2.929", "O 1.731 -1.085 -1.705", "O 2.086 -1.270 1.045", "H -0.022 1.816 1.957", "H 1.128 1.551 -0.311", "H -1.097 2.698 -0.964", "H -3.393 -0.434 -0.008", "H -1.239 -2.019 -0.517", "H -1.639 -0.997 1.995", "H -1.291 0.613 -2.948", "H 0.116 -0.065 3.169", "H 1.331 -0.159 2.228", "H 1.374 -1.928 -2.026", "H 1.030 -0.429 -1.899", "H 1.800 -2.168 1.268", "H 1.927 -1.192 0.073"], "intermediate 1": ["O -1.249 1.740 0.648", "Si -0.081 1.401 -0.724", "Sn -1.220 -0.853 -1.339", "F 1.123 1.094 -2.067", "F -3.575 1.906 0.229", "O -0.495 -0.134 2.552", "O 2.745 -0.807 -1.037", "O 1.386 -1.662 1.230", "H -1.079 1.124 1.400", "H -0.542 2.619 -1.436", "H 1.068 1.459 0.214", "H -0.174 -2.051 -2.018", "H -2.021 -1.639 -0.023", "H -2.462 -0.654 -2.531", "H -2.526 1.821 0.422", "H -0.037 0.290 3.293", "H 0.205 -0.654 2.085", "H 2.203 -0.125 -1.497", "H 2.785 -1.551 -1.657", "H 2.079 -1.984 1.826", "H 1.867 -1.339 0.430"], "saddle 1": ["O -0.085 -1.682 0.337", "Si 1.516 -1.201 0.484", "Sn 1.527 -1.433 -2.526", "F 1.466 -0.999 2.181", "F -2.727 3.739 0.720", "O -0.944 2.119 0.468", "O -1.639 0.055 -1.176", "O -0.346 1.002 2.894", "H -0.547 -1.779 1.187", "H 1.856 0.198 0.171", "H 2.562 -2.236 0.463", "H 2.894 -0.849 -3.510", "H 0.288 -0.455 -3.373", "H 1.246 -2.907 -3.486", "H -1.986 3.050 0.618", "H -1.202 1.391 -0.155", "H -0.738 1.682 1.333", "H -1.157 -0.642 -0.674", "H -1.163 0.091 -2.024", "H 0.299 0.278 2.773", "H -1.121 0.580 3.295"], "intermediate 2": ["O -0.863 0.593 1.381", "Si -0.749 2.221 1.444", "Sn 1.027 1.544 -2.604", "F -0.940 -2.873 -0.872", "F -1.540 2.709 2.789", "O 1.663 -1.998 -0.465", "O -1.795 -0.633 -0.859", "O 1.227 -0.844 1.945", "H 0.791 -2.399 -0.661", "H -1.500 2.827 0.334", "H 0.633 2.695 1.626", "H 1.879 -0.011 -2.217", "H 0.715 1.833 -0.852", "H -0.553 0.655 -2.754", "H 1.730 -1.247 -1.098", "H 1.424 -1.308 1.086", "H 1.061 -1.549 2.589", "H -1.322 -0.140 -1.576", "H -1.497 -0.192 -0.022", "H -1.324 -1.908 -0.866", "H -0.067 0.026 1.650"], "saddle 2": ["O 1.213 0.242 0.979", "Si 0.530 0.004 2.468", "Sn 0.695 -2.896 -1.534", "F -1.347 0.807 1.591", "F 1.824 -0.612 3.331", "O -0.744 0.908 -2.353", "O -2.029 -0.234 -0.407", "O 0.945 2.346 -0.753", "H 1.354 -0.557 0.410", "H -0.366 -1.155 2.597", "H 0.348 1.257 3.208", "H -0.831 -2.481 -0.633", "H 1.657 -1.850 -0.402", "H 0.465 -1.486 -2.650", "H -0.113 1.482 -1.847", "H -1.696 0.269 0.570", "H -0.225 0.104 -2.574", "H -1.594 0.271 -1.179", "H -1.597 -1.131 -0.445", "H 1.042 1.644 -0.063", "H 0.469 3.067 -0.313"], "intermediate 3": ["O -2.091 0.898 -0.308", "Si -1.889 1.109 1.377", "Sn 2.345 -1.365 1.172", "F -3.087 -0.113 1.696", "F -0.689 2.357 1.022", "O -0.117 0.771 -1.941", "O 1.567 1.820 -0.334", "O 0.495 -1.714 -2.223", "H -2.763 0.233 -0.527", "H -2.716 2.131 2.064", "H -0.844 0.308 2.057", "H 3.675 -2.566 1.343", "H 1.504 -2.002 2.627", "H 1.415 -2.503 0.104", "H -0.938 0.820 -1.325", "H 0.644 1.187 -1.377", "H 0.107 -0.222 -2.065", "H 0.844 2.108 0.271", "H 1.969 1.045 0.126", "H -0.276 -2.275 -2.404", "H 0.843 -2.027 -1.354"], "saddle 3": ["O 1.168 -0.140 0.343", "Si 1.983 -0.954 -0.933", "Sn -3.036 -0.145 0.703", "F 1.945 -2.421 -0.021", "F 2.010 0.572 -1.815", "O 0.276 2.572 -2.224", "O 0.163 -1.367 2.461", "O -0.174 1.867 0.276", "H 0.522 0.884 0.285", "H 3.465 -0.949 -0.921", "H 1.162 -1.555 -2.009", "H -4.719 -0.279 1.310", "H -2.446 -1.336 1.937", "H -3.285 -1.453 -0.502", "H 0.845 -0.680 1.126", "H 0.976 1.881 -2.237", "H 0.741 3.413 -2.352", "H 0.413 -2.299 2.565", "H -0.806 -1.384 2.294", "H -0.101 2.253 -0.650", "H -1.103 1.521 0.366"], "intermediate 4": ["O 0.927 1.290 -1.049", "Si 1.847 -0.235 -1.807", "Sn -2.853 -1.110 0.761", "F 2.670 -1.550 -2.490", "F 0.935 -1.215 -0.835", "O -1.658 1.350 -1.580", "O 1.235 1.614 1.550", "O 0.735 -1.023 2.017", "H -0.061 1.351 -1.231", "H 1.216 0.164 -3.076", "H 3.054 0.330 -1.179", "H -1.942 -1.096 2.327", "H -2.434 -2.837 0.485", "H -4.379 -1.548 1.604", "H 1.062 1.456 -0.064", "H -2.088 0.709 -0.961", "H -2.081 2.202 -1.385", "H 2.148 1.822 1.801", "H 1.088 0.676 1.838", "H 0.809 -1.264 1.076", "H -0.227 -1.085 2.200"], "saddle 4": ["O -1.093 -0.534 -0.653", "Si -1.072 -2.153 -1.129", "Sn 1.442 3.044 -0.175", "F -0.912 -2.694 0.568", "F -1.236 -1.661 -2.784", "O 0.877 -1.973 2.423", "O -0.629 1.496 -2.137", "O -0.517 0.353 1.882", "H -0.915 -0.295 0.292", "H 0.238 -2.790 -1.420", "H -2.359 -2.890 -1.197", "H 3.181 2.843 -0.330", "H 1.403 4.782 0.086", "H 1.291 2.542 1.514", "H 0.677 -2.422 3.259", "H -0.135 1.203 -2.923", "H 0.256 -2.363 1.765", "H -0.828 0.650 -1.585", "H 0.191 2.134 -1.431", "H 0.087 1.108 1.760", "H 0.052 -0.380 2.215"], "the products' complex": ["O -0.329 0.713 1.444", "Si -1.564 -0.355 1.889", "Sn 2.352 -1.199 0.096", "F -0.778 -0.711 3.406", "F -2.359 0.008 0.345", "O 0.302 1.317 -2.722", "O -0.340 2.787 -0.386", "O -1.210 -0.843 -1.934", "H 0.382 0.772 2.098", "H -1.462 -1.778 1.479", "H -2.752 0.179 2.601", "H 3.741 -2.070 -0.410", "H 2.428 -0.961 1.789", "H 0.959 -2.112 -0.296", "H -0.230 0.520 -2.475", "H -0.111 2.335 -1.227", "H 1.218 1.059 -2.532", "H -0.358 2.060 0.276", "H 2.317 0.309 -0.708", "H -0.554 -1.491 -1.628", "H -1.650 -0.538 -1.107"], "saddle 5": ["O -1.065 0.860 -0.681", "Si 0.387 1.534 -0.249", "Sn 0.337 1.463 2.384", "F 0.996 -2.194 -1.580", "F 0.628 1.601 -2.575", "O -2.145 -0.926 1.051", "O 0.435 -0.673 -3.280", "O 0.240 -2.240 0.963", "H -1.504 0.275 -0.012", "H 1.619 0.752 -0.492", "H 0.495 2.982 -0.513", "H 1.323 2.668 3.156", "H 0.928 -0.020 3.072", "H -1.210 1.664 3.145", "H -1.309 -1.460 1.090", "H -2.253 -0.561 1.943", "H 0.542 -2.183 0.022", "H 0.705 -1.430 -2.406", "H -0.488 -0.826 -3.535", "H 0.830 -1.649 1.458", "H 0.510 0.363 -2.962"]}, "notes_on_the_results": {"doubts": ["The highest point of the climb is held point 1, and no saddle, so the barrier is only a rough one."]}, "run_times": ["search by a learned potential (OrbMol-v2) plus a model of solvation, 4 runs (12 to 21 atoms): 138 to 1,114 s each on 16 vCPUs (AMD EPYC, Intel Xeon).", "convergence of saddles, with the descents to their ends, by B3LYP-D4 in C-PCM water, in PySCF, 8 runs (21 atoms): 338 to 662 s each on 8 vCPUs (AMD EPYC, Intel Xeon).", "relaxation of the lowest candidates by B3LYP-D4 in C-PCM water, in PySCF, 7 runs (21 atoms): 132 to 511 s each on 8 vCPUs (AMD EPYC, Intel Xeon).", "vibrations by B3LYP-D4 in C-PCM water, in PySCF, 12 runs (21 atoms): 329 to 551 s each on 16 vCPUs (AMD EPYC, Intel Xeon).", "def2-TZVPD single points in PySCF, in four functionals in SMD water, and in ωB97M-V also in C-PCM and a vacuum, 21 runs (2 to 21 atoms): 11 to 714 s each on 4 vCPUs (AMD EPYC, Intel Xeon).", "relaxed scan of a bond by B3LYP-D4 in C-PCM water, in PySCF (21 atoms): 166 s on 8 vCPUs (AMD EPYC).", "search by a learned potential (OrbMol-v2) plus a model of solvation, 4 runs (2 to 9 atoms): 11 to 99 s each on 4 vCPUs (AMD EPYC).", "relaxation of the lowest candidates by B3LYP-D4 in C-PCM water, in PySCF, 8 runs (2 to 12 atoms): 12 to 130 s each on 4 vCPUs (AMD EPYC, Intel Xeon).", "vibrations by B3LYP-D4 in C-PCM water, in PySCF, 7 runs (2 to 12 atoms): 7 to 189 s each on 4 vCPUs (AMD EPYC, Intel Xeon)."]}